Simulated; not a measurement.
{"property": "capture of carriers at a defect's level", "host": "silicon", "formula": "Si", "space_group": "Fd-3m", "defect": "Pt on a site of Si next to an interstitial F", "symbol": "Pt_Si–F_i", "level": "(+1/0)", "method": "Every value is calculated by DFT, and not measured, in our plane-wave PAW DFT code. Each is under its method's name: the screened hybrid HSE06; DD-r²SCAN, which is r²SCAN with a share of 1/ε∞ = 0.089 of unscreened exact exchange; the middle-range hybrid HISS; or plain r²SCAN, whose gap is too narrow. The cell has 216 sites, on r²SCAN's lattice, with a shifted 2×2×2 k-mesh and smooth cutoffs centred on 510 eV (HSE06 and HISS) and 570 eV (DD-r²SCAN and r²SCAN). Each charge's start came from a search of many sites, shapes and spins in r²SCAN and HSE06, on an earlier build. HSE06 relaxed those starts. To find two states that a downhill path joins, one charge's structure is then given the other charge and relaxed. Each method relaxed both states at those spins, and followed each along the line through the minima, with closed shells kept unpolarised. Lower electronic states were searched for at both minima's structures, and not at the other points. The points take a looser SCF tolerance than the default, which moved a test's energy by under 0.2 meV. Where the carrier leaves its orbital on the defect, the difference of the two curves is extended as a straight line. Levels have Kumagai and Oba's correction (Phys. Rev. B 89, 195205), and count from that method's own band edges. Cross-sections follow Alkauskas, Yan and Van de Walle (Phys. Rev. B 90, 075202), on each method's anharmonic curves. All take HSE06's electron–phonon coupling with the bands within 26 meV of the edge, uncorrected for the cell's charge, and a point charge's Sommerfeld factor at HSE06's harmonic mean mass. That analysis is by our own code. There is no spin–orbit coupling, dispersion term, vibrational entropy or narrowing of the gap by vibrations.", "lab_check": {"result": "This kind missed most of the marks that were set before it was compared with measurements. Only its levels passed. The figures are HSE06's, mostly for Si, Ge and GaN, and no gate oxide or silicon nitride was checked.", "levels": "Passed in HSE06 and DD-r²SCAN, and missed in the other two. 55 of 57 were found, and missed by 0.13 eV on average (10% of the gap), and by up to 0.67. DD-r²SCAN's missed by 0.13, HISS's by 0.18 and r²SCAN's by 0.28. Differences within a host missed by 0.14 eV, which is 90% of their mean size, though those over 0.2 eV had the right sign in 93% of pairs. The only three in oxides (Ga₂O₃ and ZnO) were all about 0.4 eV too shallow (34 to 71% of their depth). HSE06's gaps of GaN and AlN are 8% too narrow, and the other hybrids' 5 to 16% too wide. Oxides' gaps may be further off.", "relaxation_energies": "Missed. 20 were too large by 0.17 eV on average (53% of the measured mean), as an offset and not a factor, and the other hybrids' were larger still. In GaN about 0.07 eV of that comes from how the measured ones are defined. Changes within a host were good to 28%, and those over 0.1 eV had the right sign in 96% of pairs. Ten phonon energies were 37% too low, largely as they leave out the ions beyond the cell.", "light": "Missed. All 16 energies were too low, by 0.45 eV on average (17%; DD-r²SCAN's missed by 12% and HISS's by 11%) and by up to 1.3 in ZnO, though changes over 0.2 eV within a host all had the right sign. Ten widths in GaN were within 11% on average, but their order was unreliable.", "cross_sections": "Missed badly. 30 of 44 got a value. The 16 that release under three times their relaxation energy were off by a median factor of 10, and by up to 10⁵. The other 14 were off by a median factor of about 6,000, and by up to 10¹⁰ or more, nearly all too low, as were all 7 at attractive centres.", "barriers": "Missed. The cross-sections' own had a value for only 11, which missed by 0.02 eV on average, or as much as their size. Of the 16 classical barriers on the curves, 8 were under 0.1 eV, and the rest were 0.12 to 2.3 eV. So a high barrier or a small cross-section here doesn't show that the real capture is slow."}, "known_error": "A random sample, of 69 levels of 25 defects, was repeated in HSE06 in a cell about twice as large, at one k-point. In gaps over 2 eV the levels moved by 0.3% of the gap on average, the relaxation energies by 1.5% of their mean and the barriers by 5% of theirs. In narrower gaps those were 1.3%, 7% and 27%, the last mostly in a few cases. Cross-sections typically moved under twofold, but at worst by over 10⁵ (in Ge). By the later, fuller set of those repeats, about one in nine distances between the minima, and one in seven Huang–Rhys factors, moved by 10% or more. Searching 26 crossings in all coordinates changed their barriers by about 20% of their mean, and lowered 5 by over 0.1 eV. In a small cell, VASP's HSE06 repeated 172 sums of the two relaxation energies to 0.3% of their mean in the wider gaps, and to 0.5% in the narrower. In one more it ended in another electronic state, and was 55% higher. A barrier that rests on an extended curve is rough. Searching 61 defects again, with three times the random moves, found a lower state at 7 of their 183 stable charges (4%).", "definitions": "Q is the mass-weighted distance along the straight line from the higher charge's minimum (x = 0) to the lower's (x = 1). A charge's relaxation energy is its energy at the other's structure above its own minimum. Its phonon energy is from the cell's curvature along Q about that minimum, and its Huang–Rhys factor counts the phonons in its relaxation. A barrier on the curves is the least classical energy at which the two states meet, with the carrier at its band's edge. Tunnelling or a crossing off the line can make a real activation energy far lower, and a repulsive centre's field adds to it. Marcus's is (released − λ)²/4λ, for the mean relaxation energy λ, where the two are within twofold. A capture is inverted if it releases more than the final charge's relaxation energy. Light's energies are vertical ones, between the level and that band's edge. They're given where they lie in the gap and both charges keep the carrier on the defect, and don't show that it glows. A width is at half height, for a Gaussian. It takes one vibration along the line for all those in the cell, and so is narrower than they would give wherever soft and stiff ones both take part. A cross-section is for direct capture by many phonons alone, into one final structure, and is the coefficient over √(3kT/m), with the density-of-states mass. It leaves out capture through excited or hydrogen-like states, other vibrations, Auger capture and light, so a real one can be far larger. The carrier is taken to be in its band, though many oxides trap holes by themselves. A host's atom between the sites, with an empty site beside it, has sometimes just swung aside by about 1 Å, with its bonds whole. A small v is a vacancy.", "notes_with_values_in_HSE06_unless_they_name_another_method": ["Some of these results are doubtful; see the notes after them."], "band_gap_eV": {"HSE06": 1.14, "DD-r²SCAN": 1.15, "HISS": 1.42, "r²SCAN": 0.77}, "level_above_valence_band_eV": {"HSE06": 0.59, "DD-r²SCAN": 0.55, "HISS": 0.71, "r²SCAN": 0.39}, "distance_between_the_minima_u½Å": {"HSE06": 1.62, "DD-r²SCAN": 1.57, "HISS": 1.6, "r²SCAN": 1.49}, "longest_move_of_an_atom_Å": {"HSE06": 0.1, "DD-r²SCAN": 0.09, "HISS": 0.1, "r²SCAN": 0.09}, "states": [{"charge": 1, "net_spin_μB": 0, "structure_in_HSE06": "One Pt lies on a 4-fold site of Si, with 4 Si at 2.28 to 2.36 Å. One F lies between the sites, with 2 Si at 1.73 to 1.82 Å. Those two atoms are 3.05 Å apart. Of the host's other atoms, these have drawn apart: Si–Si from 2.36 to 3.55 Å.", "relaxation_energy_eV": {"HSE06": 0.12, "DD-r²SCAN": 0.11, "HISS": 0.13, "r²SCAN": 0.1}, "phonon_energy_meV": {"HSE06": 20, "DD-r²SCAN": 20, "HISS": 21, "r²SCAN": 19}, "Huang_Rhys_factor": {"HSE06": 6.1, "DD-r²SCAN": 5.7, "HISS": 6.4, "r²SCAN": 5.0}}, {"charge": 0, "net_spin_μB": 1, "structure_in_HSE06": "One Pt lies on a 4-fold site of Si, with 4 Si at 2.25 to 2.35 Å. One F lies between the sites, with 2 Si at 1.72 to 1.84 Å. Those two atoms are 3.06 Å apart. Of the host's other atoms, these have drawn apart: Si–Si from 2.36 to 3.56 Å.", "relaxation_energy_eV": {"HSE06": 0.12, "DD-r²SCAN": 0.11, "HISS": 0.13, "r²SCAN": 0.1}, "phonon_energy_meV": {"HSE06": 19, "DD-r²SCAN": 19, "HISS": 21, "r²SCAN": 19}, "Huang_Rhys_factor": {"HSE06": 6.1, "DD-r²SCAN": 5.7, "HISS": 6.3, "r²SCAN": 5.1}}], "electron_capture": {"reaction": "Pt_Si–F_i(+1) + e⁻ → Pt_Si–F_i(0)", "centre": "attractive", "energy_released_eV": {"HSE06": 0.55, "DD-r²SCAN": 0.6, "HISS": 0.71, "r²SCAN": 0.38}, "barrier_rests_on_an_extended_curve_in": "HSE06, DD-r²SCAN, HISS and r²SCAN", "barrier_on_the_curves_eV": {"HSE06": 0.46, "DD-r²SCAN": 0.6, "HISS": 0.7, "r²SCAN": 0.22}, "Marcus's_barrier_eV": {"HSE06": 0.4, "DD-r²SCAN": 0.53, "HISS": 0.62, "r²SCAN": 0.21}, "emitted_light_eV": {"HSE06": 0.44, "DD-r²SCAN": 0.49, "HISS": 0.58, "r²SCAN": 0.28}, "its_width_at_0_K_eV": {"HSE06": 0.11, "DD-r²SCAN": 0.11, "HISS": 0.12, "r²SCAN": 0.1}, "absorbed_light_that_frees_the_carrier_eV": {"HSE06": 0.67, "DD-r²SCAN": 0.71, "HISS": 0.84, "r²SCAN": 0.47}, "doubts_on_the_cross_section": "In HSE06 the capture releases over three times its relaxation energy, where one vibration gives far too little, and other routes usually take over. An attractive centre often captures much faster through its hydrogen-like states.", "direct_multiphonon_cross_section_at_300_K_cm²": {"HSE06": 5.1e-20, "DD-r²SCAN": 1.7e-21, "HISS": 1.4e-22, "r²SCAN": 2.5e-17}, "its_range_among_the_hybrids_in_decades": 2.6, "in_HSE06": {"coupling_eV_per_u½Å": 0.0049, "coupling_taken_at": "Pt_Si–F_i(0)", "Sommerfeld_factor_at_300_K": 7.4, "coefficient_at_300_K_cm³_per_s": 1.1e-12, "cross_section_cm²": {"150 K": 4.8e-22, "450 K": 8.4e-19}, "its_activation_energy_near_300_K_eV": 0.19}}, "hole_capture": {"reaction": "Pt_Si–F_i(0) + h⁺ → Pt_Si–F_i(+1)", "centre": "neutral", "energy_released_eV": {"HSE06": 0.59, "DD-r²SCAN": 0.55, "HISS": 0.71, "r²SCAN": 0.39}, "barrier_rests_on_an_extended_curve_in": "HSE06, DD-r²SCAN, HISS and r²SCAN", "barrier_on_the_curves_eV": {"HSE06": 0.51, "DD-r²SCAN": "0.4 to 0.8, by where the extension begins", "HISS": 0.66, "r²SCAN": 0.32}, "Marcus's_barrier_eV": {"HSE06": 0.46, "DD-r²SCAN": 0.43, "HISS": 0.63, "r²SCAN": 0.23}, "emitted_light_eV": {"HSE06": 0.47, "DD-r²SCAN": 0.44, "HISS": 0.58, "r²SCAN": 0.3}, "its_width_at_0_K_eV": {"HSE06": 0.11, "DD-r²SCAN": 0.11, "HISS": 0.13, "r²SCAN": 0.1}, "absorbed_light_that_frees_the_carrier_eV": {"HSE06": 0.71, "DD-r²SCAN": 0.66, "HISS": 0.84, "r²SCAN": 0.49}, "doubts_on_the_cross_section": "In HSE06 the capture releases over three times its relaxation energy, where one vibration gives far too little, and other routes usually take over.", "direct_multiphonon_cross_section_at_300_K_cm²": {"HSE06": 2.3e-20, "HISS": 5.4e-22, "r²SCAN": 6e-18}, "its_range_among_the_hybrids_in_decades": 1.6, "in_HSE06": {"coupling_eV_per_u½Å": 0.016, "coupling_taken_at": "Pt_Si–F_i(+1)", "Sommerfeld_factor_at_300_K": 1.0, "coefficient_at_300_K_cm³_per_s": 3.6e-13, "cross_section_cm²": {"150 K": 9.5e-23, "450 K": 6.5e-19}, "its_activation_energy_near_300_K_eV": 0.22}}, "agreement_between_methods": {"the_level_lies": {"in the gap's upper half": "HSE06, HISS and r²SCAN", "in the gap's lower half": "DD-r²SCAN"}, "the_lower_barrier_on_the_curves_is": {"the electron's": "HSE06 and r²SCAN", "neither, within 0.05 eV or both too high": "HISS"}, "the_electron's_capture_is": {"inverted": "HSE06, DD-r²SCAN, HISS and r²SCAN"}, "the_hole's_capture_is": {"inverted": "HSE06, DD-r²SCAN, HISS and r²SCAN"}, "range_of_λ_among_the_hybrids_as_percent_of_its_mean": 18}, "atoms_in_HSE06": {"orbital_that_takes_the_carrier": "By Löwdin's projections at x = 0.5 and one k-point, which can make like atoms differ, it has 20% on Si5 (mostly p), 20% on Si4 (mostly p) and 14% on Pt1 (mostly d), and 11% on the half of the atoms that is furthest from the defect.", "columns": "atom | place at x = 0, in Å from the defect's middle | move to x = 1, in Å | moments at x = 0 and 1, in μB", "nearest_atoms": ["F1 | -0.29 -1.06 1.06 | -0.03 -0.01 0.02 | 0.00 0.00", "Pt1 | 0.29 1.06 -1.06 | 0.05 -0.02 0.02 | 0.00 0.21", "Si1 | 0.62 -2.10 2.10 | 0.00 0.01 -0.01 | 0.00 0.00", "Si2 | -1.39 -0.03 0.03 | 0.03 0.03 -0.03 | 0.00 0.03", "Si3 | -1.28 2.27 -2.27 | 0.04 -0.04 0.04 | 0.00 0.03", "Si4 | 1.79 2.10 0.44 | -0.06 0.06 0.05 | 0.00 0.12", "Si5 | 1.78 -0.44 -2.10 | -0.06 -0.06 -0.06 | 0.00 0.12", "Si6 | 0.35 3.51 1.77 | 0.01 0.05 0.05 | 0.00 0.04", "Si7 | 0.35 -1.77 -3.51 | 0.02 -0.05 -0.05 | 0.00 0.04", "Si8 | 1.69 4.91 3.17 | 0.00 0.04 0.04 | 0.00 0.03", "Si9 | 1.69 -3.17 -4.91 | 0.00 -0.04 -0.04 | 0.00 0.03"]}, "curves_in_HSE06": {"columns": "x | Q in u½Å | the cell's energy in eV above its own minimum, of Pt_Si–F_i(+1) | of Pt_Si–F_i(0). Brackets mark a point that the curve leaves out, as one charge's electrons are changing their state there or before it, and a dash one that wasn't obtained.", "points": ["-4.82 | -7.83 | 2.566 | –", "-3.46 | -5.61 | 1.382 | –", "-2.24 | -3.63 | 0.593 | (0.935)", "-1.08 | -1.75 | 0.140 | 0.502", "0.00 | 0.00 | 0.000 | 0.118", "0.25 | 0.41 | 0.008 | 0.066", "0.50 | 0.81 | 0.030 | 0.029", "0.75 | 1.22 | 0.067 | 0.007", "1.00 | 1.62 | 0.120 | 0.000", "2.09 | 3.39 | 0.511 | 0.140", "3.26 | 5.29 | (1.174) | 0.594", "4.50 | 7.30 | (1.758) | (1.123)", "6.91 | 11.22 | – | (3.308)"]}, "host_crystal": {"primitive_cell_Å": ["0.0000 2.7221 -2.7221", "-2.7221 -2.7221 0.0000", "0.0000 2.7221 2.7221"], "supercell_matrix": [[-3, -6, -3], [-3, 0, 3], [-3, 0, -3]], "nearest_image_Å": 16.3, "means_over_directions_in_HSE06": {"optical_permittivity": 11.22, "static_permittivity": 11.2}, "masses_of_one_band_and_valley_in_HSE06": {"electron": {"density_of_states": 0.32, "harmonic_mean": 0.26}, "hole": {"density_of_states": 0.57, "harmonic_mean": 0.22}}}, "notes_on_the_results": {"notes_with_values_in_HSE06_unless_they_name_another_method": ["This Pt_Si–F_i(+1) lies 0.09 eV above the lowest that was found at that charge, and so is metastable. The level between the two charges' lowest states is at 0.68 eV from the valence band's edge.", "In DD-r²SCAN the range of the hole's barrier includes an extension from a point at which two orbitals seem to mix, which tends to be too high."]}, "run_times": ["HSE06 relaxation and search for lower electronic states in our DFT code, 4 runs (217 atoms): 44 to 117 s each on one H100.", "HSE06 in our DFT code: both charges' relaxations, the points of both curves, and the searches for lower electronic states (217 atoms): 619 s on one H100.", "HSE06 relaxation of the perfect supercell, and band edges in the primitive cell, in our DFT code (216 atoms): 22 s on one H200.", "HSE06 electron–phonon couplings with the band edges in our DFT code (217 atoms): 625 s on one H100.", "DD-r²SCAN in our DFT code: both charges' relaxations, the points of both curves, and the searches for lower electronic states (217 atoms): 1,061 s on one H100.", "DD-r²SCAN relaxation of the perfect supercell, and band edges in the primitive cell, in our DFT code (216 atoms): 26 s on one H200.", "HISS in our DFT code: both charges' relaxations, the points of both curves, and the searches for lower electronic states (217 atoms): 690 s on one H100.", "HISS relaxation of the perfect supercell, and band edges in the primitive cell, in our DFT code (216 atoms): 36 s on one H200.", "r²SCAN in our DFT code: both charges' relaxations, the points of both curves, and the searches for lower electronic states (217 atoms): 5,204 s on 32 vCPUs (Intel Xeon 6975P-C).", "r²SCAN relaxation of the perfect supercell, and band edges in the primitive cell, in our DFT code (216 atoms): 57 s on 32 vCPUs (AMD EPYC)."]}